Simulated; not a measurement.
{"formula": "CdCO3", "space_group": "R-3c", "property": "relaxed structure and ground state", "method": {"name": "r²SCANh", "program": "dft", "in_general": "The crystal is relaxed with density functional theory in a plane-wave PAW code, using r²SCANh, a hybrid of r²SCAN with a tenth of exact exchange, with spin. DFT starts from a learned potential's guess (PET-MAD or PET-OMat) where that lies near the starting structure, and from the starting structure too where the guess goes far. A few collinear magnetic orders are tried wherever a moment survives, and the relaxation keeps the starting symmetry unless such an order lowers it. All this is at 0 K, for perfectly ordered crystals, without zero-point energy, spin–orbit coupling, a Hubbard U or long-range dispersion forces. Here r²SCAN relaxes each crystal first and searches its magnetic orders. r²SCANh then relaxes it again on a coarser k-mesh, and its energy is corrected to the usual mesh by the change that r²SCAN shows between the two. That leaves an error of about 2 meV per atom in an insulator, and up to 20 in a metal. Where both functionals give a crystal no moments and a gap of over 0.15 eV, and r²SCAN shows that the coarser mesh displaces its structure, that is corrected in the same way."}, "values": {"volume_Å3_per_atom": 11.42, "density_g_per_cm3": 5.01, "formation_energy_eV_per_atom": -1.521, "band_gap_eV": 4.46, "least_direct_gap_eV": 5.38, "magnetic_order": "none"}, "structure": {"cell": {"a": 4.929, "c": 16.287}, "sites": [["Cd", "6b", 0, 0, 0], ["C", "6a", 0, 0, 0.25], ["O", "18e", 0.26, 0, 0.25]], "relaxed_in": "r²SCANh", "starting_structure": "a measured one from the Crystallography Open Database", "before_relaxation": {"space_group": "R-3c", "cell": {"a": 4.92, "c": 16.298}, "sites": [["Cd", "6b", 0, 0, 0], ["C", "6a", 0, 0, 0.25], ["O", "18e", 0.2614, 0, 0.25]]}}, "measured": ["Measured at an unlisted temperature: a = 4.920 Å and c = 16.298 Å (American Mineralogist 46, 1283, 1961; COD 9000100). The relaxed volume is 0.3% larger. In the measured cell, the relaxed fractional coordinates put every atom within 0.01 Å of its measured place."], "notes_on_the_results": {"notes": ["Relaxed CdCO₃: space group R-3c, 10 atoms in the primitive cell, 11.42 Å³ per atom, 5.01 g/cm³", "Neighbours: Cd has 6 O at 2.29 Å [CdO₆ octahedron]. C has 3 O at 1.28 Å. O has 1 C at 1.28 Å and 2 Cd at 2.29 Å. The shortest Cd–Cd distance is 3.93 Å.", "Formation energy: −1.521 eV per atom, from hcp Cd (space group P6_3/mmc), graphite (space group P6_3/mmc) and O₂ molecules.", "Magnetism: no moments.", "r²SCAN had relaxed the crystal to 11.50 Å³ per atom.", "Band gap (r²SCANh): 4.46 eV, indirect, from the zone-boundary point k = (0, 0.5, 1) to Γ. The least direct gap is 5.38 eV, at Γ. On this structure r²SCAN's gap is 3.50 eV, and its least direct gap is 4.44 eV. Here k is in the reciprocal axes of the conventional cell."]}, "run_times": {"this_calculation": ["r²SCAN single point, 4 runs (10 atoms): from 3 s (25 k-points) to 12 s (108 k-points, spin-polarised) on 4 vCPUs (AMD EPYC), summing to 26 s.", "r²SCAN relaxation (10 atoms, 108 k-points, 5 steps): 13 s on 4 vCPUs (AMD EPYC).", "r²SCANh relaxation (10 atoms, 25 k-points, 4 steps): 19 s on 16 vCPUs (AMD EPYC).", "r²SCAN single point with band energies, 3 runs (10 atoms, 108 k-points): from 4 s (bands at 19 k-points) to 7 s (bands at 90 k-points) on 4 vCPUs (AMD EPYC), summing to 17 s.", "r²SCANh single point (10 atoms, 4×4×4 k-mesh): 5 s on 16 vCPUs (AMD EPYC).", "Together these used 10 vCPU-minutes."]}}